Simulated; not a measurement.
{"formula": "Na2Zn3(SeO3)4", "space_group": "C2/c", "property": "effective masses", "method": {"name": "r²SCAN without spin–orbit coupling or phonons, as the bare bands' conductivity masses, averaged over each edge's carriers at 300 K", "program": "The DFT code and BoltzTraP2 26.3.1", "known_error": "We have no test on bands as narrow as its holes', whose masses depend strongly on the functional, and whose real carriers often hop as small polarons, while in our tests the electrons' masses of 12 semiconductors were 8% off HSE06's."}, "notes": ["A carrier's mass is the harmonic mean over directions.", "The distance to the next band is the least at one k-point, among the states within 0.1 eV of the edge.", "Coordinates of k are in the reciprocal axes of the conventional cell.", "The remaining notes are on the crystal's structure and ground state.", "The gap in r²SCAN is typically 20 to 30% too narrow, by our tests."], "structure": {"cell": {"a": 12.209, "b": 6.704, "c": 14.573, "beta": 90.2}, "sites": [["Na", "8f", 0.1266, 0.1345, 0.465], ["Zn", "4e", 0, 0.2315, 0.25], ["Zn", "8f", 0.0075, 0.3122, 0.868], ["Se", "8f", 0.1403, 0.33, 0.0682], ["Se", "8f", 0.1813, 0.1014, 0.7313], ["O", "8f", 0.0301, 0.4009, 0.14], ["O", "8f", 0.0679, 0.2107, 0.9845], ["O", "8f", 0.0982, 0.0879, 0.6368], ["O", "8f", 0.1274, 0.3088, 0.7808], ["O", "8f", 0.1283, 0.0892, 0.2964], ["O", "8f", 0.1752, 0.4515, 0.524]], "relaxed_in": "r²SCAN", "starting_structure": "a measured one from the Crystallography Open Database"}, "values": {"electron_mass_mₑ": 2.9, "electron_masses_by_direction_mₑ": {"along [101]": 1.5, "at 11° from [10−1]": 3.8, "along b": 12}, "electron_density_of_states_mass_mₑ": 5.3, "effective_density_of_conduction_states_at_300_K_per_cm3": 3e+20, "conduction_bottom_at": "near k = (0, 0.22, 0)", "distance_to_the_next_conduction_band_eV": 0.0, "hole_mass_mₑ": 3.9, "hole_masses_by_direction_mₑ": {"at 6° from a": 2.1, "along b": 5.1, "at 6° from the normal to the ab plane": 11}, "hole_density_of_states_mass_mₑ": 4.6, "effective_density_of_valence_states_at_300_K_per_cm3": 2.5e+20, "valence_top_at": "zone-boundary point k = (1, 0, 0)", "distance_to_the_next_valence_band_eV": 0.0}, "ground_state": {"method": "r²SCAN", "program": "dft", "energy_above_hull_meV_per_atom": 0, "magnetic_order": "none"}, "run_times": {"this_property": ["r²SCAN single point with band energies, 6 runs (42 atoms, 16 k-points): from 19 s (bands at 32 k-points) to 1.9 min (bands at 320 k-points) on 16 vCPUs (AMD EPYC), summing to 7.0 min.", "r²SCAN single point with band energies (42 atoms, 16 k-points, bands at 1 k-point): 22 s on 4 vCPUs (AMD EPYC).", "BoltzTraP2, band interpolation and Boltzmann transport (42 atoms, 9 bands, 600 irreducible k-points): 15 s on 4 vCPUs (Intel Xeon).", "Together these used 1.9 vCPU-hours."]}}